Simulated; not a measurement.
{"formula": "Ni2PdZn3", "space_group": "P4/mmm", "property": "orbital make-up of the electronic states", "method": {"name": "r²SCAN, with Löwdin's projections of the states", "program": "our DFT code", "known_error": "In our tests on 61 crystals, our DFT code and VASP agreed within 0.05 eV on a centre and 1 point on a share nine times in ten, but another choice of orbitals often changes a share by 10 to 60% of itself, and typically moves a centre by 0.1 eV, or by 0.3 for an early metal's d and 0.7 for a metal's p."}, "notes": ["Our DFT code projects the states on free atoms' orbitals, made orthogonal by Löwdin's method, and our own script averages over energy, so counts and shares are approximate.", "A shell's centre is the mean energy of the middle 80% of its filled states, over all its element's atoms, and its marks are the means around their 10% and 90% points. Its count includes its share of the bonds, so a formally empty shell has one too.", "In our tests against measurement (in arXiv:1505.05245 and arXiv:2007.11150), r²SCAN put the d states of Zn and Cd 1.6 to 3.2 eV too high.", "Energies are from the Fermi level, and states are counted down to −12 eV, or −17 for Zn 3d. A shell may have gaps between its marks, so its centre is a mean and needn't be a level. Weight in a distant band can pull a mark far out, and the centre too.", "Densities of states are of both spins, and are converged to about 5%, except beside narrow peaks and in dips. Those at the Fermi level are averaged over about 0.1 eV, so beside a steep edge they take in its tail."], "caution": "Some of these results are doubtful; see the notes after them.", "structure": {"cell": {"a": 2.786, "c": 9.56}, "sites": [["Ni", "2g", 0, 0, 0.3425], ["Pd", "1a", 0, 0, 0], ["Zn", "1d", 0.5, 0.5, 0.5], ["Zn", "2h", 0.5, 0.5, 0.1833]], "relaxed_in": "r²SCAN", "starting_structure": "a calculated one from the Alexandria database"}, "values": {"filled_shells": {"Ni 3d": {"electrons_per_atom": 9.1, "centre_eV": -1.84, "lower_mark_eV": -3.4, "upper_mark_eV": -1.0}, "Pd 4d": {"electrons_per_atom": 9.6, "centre_eV": -3.31, "lower_mark_eV": -5.7, "upper_mark_eV": -1.7}, "Zn 3d": {"electrons_per_atom": 10.0, "centre_eV": -7.46, "lower_mark_eV": -7.9, "upper_mark_eV": -6.7}}, "states_at_the_fermi_level_per_eV_per_atom": 0.31, "mean_states_per_eV_per_atom_in_ranges_from_the_fermi_level": {"−1.5 to 0 eV": 0.97, "−0.3 to 0 eV": 0.27, "0 to 0.3 eV": 0.39, "0 to 1.5 eV": 0.33}, "shares_at_the_fermi_level_percent": {"Ni 3d": 46, "Pd 4d": 6, "Zn 3d": 1, "the rest": 46}, "states_at_the_fermi_level_per_eV_per_atom_of_its_element": {"Ni 3d": 0.44, "Pd 4d": 0.11, "Zn 3d": 0.008}}, "ground_state": {"method": "r²SCAN", "program": "our DFT code", "energy_above_hull_meV_per_atom": 18, "magnetic_order": "none"}, "notes_on_the_results": {"notes": ["Within 1.5 eV of the Fermi level the density of states, per eV and atom and averaged over about 0.1 eV, is highest (2.55) at −1.25 eV. It stays above half of that from −2.48 to −1.07 eV, which reaches beyond those 1.5 eV. Within 1.5 eV of the Fermi level it is lowest (0.26) at the upper end of that range.", "The rest of the states lies in shells that aren't named, such as most elements' outer s, or in no orbital, as between the atoms. At the Fermi level it is so large that the named shells are a poor description. Most metals' empty p shells aren't projected on, so their neighbours' counts and shares take in part of that weight."]}, "run_times": {"this_property": ["Our DFT code, r²SCAN single point with density of states (6 atoms, 676 k-points, 3,703-point k-mesh for the density of states): 33 s on 4 vCPUs (AMD EPYC)."]}}